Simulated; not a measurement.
{"formula": "AgBiSnTe3", "space_group": "P2_1/m", "property": "lattice thermal conductivity", "of": {"temperature_K": 300}, "method": {"name": "harmonic phonons by finite displacements in r²SCAN+rVV10", "program": "Our DFT code for the forces and phonopy 4.13 for the interpolation, with our own scripts for the force constants and sums", "known_error": "In our tests of r²SCAN, 11 of 136 crystals with a measured structure had an imaginary mode, and in 7 crystals whose lowest mode was at 20i to 73i cm⁻¹, VASP's lay within 9 cm⁻¹ of it."}, "notes": ["Wavevectors q are in the reciprocal axes of the conventional cell.", "The vibrations are calculated without spin–orbit coupling, which can shift them with such heavy atoms.", "The remaining notes are on the crystal's structure and ground state.", "The ground state's two gaps alone don't show whether spin–orbit coupling has inverted the bands.", "r²SCAN+rVV10 puts Cu's and Ag's filled d levels too high, so such a compound's gap is typically 0.6 to 1.1 eV too narrow, and can close.", "With spin–orbit coupling a gap in r²SCAN+rVV10 is usually too narrow, unless the bands are inverted, so it needn't be nearer the real one than the gap without."], "caution": "Some of these results are doubtful; see the notes after them.", "structure": {"cell": {"a": 8.696, "b": 4.34, "c": 9.998, "beta": 101.58}, "sites": [["Ag", "2e", 0.0698, 0.25, 0.0822], ["Bi", "2e", 0.6797, 0.25, 0.6425], ["Sn", "2e", 0.1999, 0.25, 0.7872], ["Te", "2e", 0.0738, 0.25, 0.3644], ["Te", "2e", 0.5838, 0.25, 0.3352], ["Te", "2e", 0.729, 0.25, 0.9814]], "relaxed_in": "r²SCAN+rVV10", "starting_structure": "a calculated one from the Alexandria database"}, "values": {"conductivity_W_per_m_K": null}, "ground_state": {"method": "r²SCAN+rVV10", "program": "our DFT code", "energy_above_hull_meV_per_atom": 58, "magnetic_order": "none"}, "notes_on_the_results": {"notes": ["No conductivity was calculated, since the Boltzmann equation needs every phonon to be real.", "There are imaginary modes at 4 of the 8 wavevectors that were calculated. The lowest calculated mode is 36i cm⁻¹ at q = (0, 0, 1/2). It has 79% of its kinetic energy on Sn and 14% on Te, and moves the atoms mostly along b. Sn moves furthest. So the crystal would distort at 0 K, unless zero-point motion prevents it. Heat can make such a structure stable, which harmonic phonons can't show."]}, "run_times": {"this_property": ["Our DFT code, r²SCAN+rVV10 single point, 97 runs: from 8 s (12 atoms, 192 k-points) to 3.2 min (24 atoms, 96 k-points) on 16 vCPUs, summing to 2.5 h.", "Our DFT code, r²SCAN DFPT permittivity and Born charges with their ground state (12 atoms, 72 k-points, 288-point k-mesh for the density and further k-points of its own for the field's response): 2.3 min on 16 vCPUs (AMD EPYC).", "phonopy, phonon spectrum and thermal properties from given force constants (12 atoms): 6 s on 4 vCPUs (Intel Xeon).", "phonopy, phonon density of states from given force constants (12 atoms): 2 s on 4 vCPUs (Intel Xeon).", "Together these used 41 vCPU-hours."]}}